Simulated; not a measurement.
{"property": "core-level binding energies and their shifts (XPS)", "surface": "zinc-blende ZnS(110), with one H₂S for each top Zn, a third of them split into SH and H", "species": "aniline (aniline), after a reaction on the surface. Its N is bonded to 1 Zn of the surface. H2S came loose from the slab. Within the slab 1 S–Zn bond opened.", "structure_from": "r²SCAN+rVV10 in our DFT code relaxed it, after a search with a learned potential. That search was for the whole adsorbate and met this product on the way, so other products may lie lower, and the barrier to it wasn't calculated. In that functional it lies at -0.82 eV from the clean slab and the free adsorbate.", "slab": "The slab was cut from the bulk crystal, with 5 atomic layers and a bare, relaxed back. The lowest 2 are held. The top's arrangement is the lowest in DFT of several that annealing with the learned potential PET-MAD-S proposed. Here its cell has 30 Zn, 36 S, 19 H, N and 6 C in all, on 1.22 nm², which makes 0.82 of the added species per nm². Its whole H₂S molecules would probably leave at the temperatures of deposition. The clean face is metastable, as a rearranged form of a slab of 78 atoms lies about 0.1 eV lower in r²SCAN+rVV10.", "definition": "A binding energy is the energy that takes one electron out of that atom's core shell, with the other electrons relaxed and the nuclei held, as in the main line of an X-ray photoelectron spectrum (XPS). It counts from the clean face's vacuum level, with the substrate's own lines held where they are on the clean face, as spectra are aligned in practice. A measured spectrum counts from the sample's Fermi level, and so lies several eV lower, so it's the distances between the lines here, the substrate's included, that compare with one. A shift is this line less the other, so that a positive one is a higher binding energy. Its initial-state part is the change in the depth of the shell's Kohn–Sham level without a hole, and its final-state part is the rest, which is negative where the hole is better screened. Satellites, multiplets and vibrations are left out.", "method": "Plane-wave PAW DFT in VASP 6.6.1, in r²SCAN, HSE06 and PBEsol, all on that one structure, with a cutoff of 450 eV, real-space projectors, Gaussian smearing of 0.05 eV, a shifted 2×2 mesh, and the Coulomb kernel cut off across the vacuum. The PAW files are Zn, S_GW, H, N_GW and C. Each energy is the difference of two self-consistent total energies, with and without the hole (ΔSCF). The hole is spherical and has no spin, and the rest of the core is frozen. The runs have no spin. The electron leaves the slab. Our own classical correction turns the thin slab, with a hole in every cell, into a thick solid with one hole. It treats the hole as a charge in a layered dielectric (after Komsa and Pasquarello, Phys. Rev. Lett. 110, 095505, 2013), whose permittivity is the slab's own answer to a field in r²SCAN. With a hole the bands' fillings are held, with few or no empty bands, so VASP's warnings of too few bands and of their order are expected. The energy is minimised until a step gains under 3 meV, or for at most 16 steps (twice, if those still gain over 30), in PBEsol from the ground state's orbitals, and then in each other functional from the last one's. That aims at the state which grows out of the ground state, though where the hole pulls an empty level down, electrons can drift into it. HSE06 took one point of that mesh, plus r²SCAN's change from there to the whole mesh. Charges are Bader's, from critic2, and count the hole's own. They're only a rough guide to a shift, since a hole makes its atom's basin swell, and the border between two atoms of one element moves easily. So a species' gain of Bader electrons overstates what the hole draws from the slab, most of all where its atom is bonded to the surface. A bond here is a distance within about 0.4 Å of the sum of two covalent radii.", "scale": "The calculation gives only differences, so each functional is made to match one measured line of each element, which no shift depends on: N 1s at 405.52 eV in NH3 gas (as given by Jana and Herbert, 2023); C 1s at 290.84 eV in CH4 gas (as given by Wang and Chong, 2025); Zn 2p3/2 at 1021.8 eV from the Fermi level in zinc (as given by the X-Ray Data Booklet), with HSE06 made to match r²SCAN on ZnMe2 gas instead; S 2p3/2 at 170.2 eV in H2S gas (as given by Jolly, 1980). ", "known_errors": "Our lab check was on bare and ended faces of Si, Ge, diamond and SiC, small organic molecules on Si and Ge, and bare III–V faces. r²SCAN missed 31 measured shifts between two lines of one element in one sample by 0.12 eV on average, or 25% of their mean size (HSE06 by 0.12 eV and PBEsol by 0.14 eV), and by 0.6 at most, and had the right sign in 24 of the 25 of 0.2 eV or more. It missed 6 distances between lines of unlike elements by 0.17 eV on average, or 0.06% (HSE06 by 0.16 eV and PBEsol by 0.24 eV), and by 0.3 at most. In a change of those from one species or surface to another it missed by 0.23 eV, or 25% of the changes' mean size. That met our own marks. It had no case like this one, with such a species on this sort of substrate, so these values' errors may be larger. The scale of Zn is set in a metallic crystal, and carries over to other materials less well. On such scales r²SCAN's binding energies of gases were off from measurements by -0.1 to +0.1 eV for Sn, -1.2 to -0.3 eV for Ti, -1.1 to -0.3 eV for Cr, +0.3 to +0.4 eV for Fe and +0.2 to +0.9 eV for Co (at most 0.3%), and no other element was tested. A distance between such a line and another element's has that error too, and shifts between like compounds should be surer. On the molecules by which we chose the PAW files, r²SCAN's shifts differed on average from those of all-electron PySCF, whose whole core relaxes, by 0.04 eV for N (1%; 8 molecules; 0.02 eV in the final-state part alone), 0.05 eV for C (1%; 10 molecules; 0.03 eV in the final-state part alone), 0.14 eV for Zn (6%; 3 molecules; 0.29 eV in the final-state part alone) and 0.29 eV for S (6%; 6 molecules; 0.05 eV in the final-state part alone). In tests on a few insulators and semiconductors, a line moved by 0.03 eV on average and 0.16 at most with the holes twice as far apart, at the same coverage (21 holes, in PBEsol); by 0.03 eV on average and 0.10 at most with a thicker slab (9 holes, in PBEsol); by 0.01 eV on average and 0.08 at most with a finer k-mesh (15 holes, in PBEsol); by 0.03 eV on average and 0.13 at most with a cutoff of 600 eV and exact projectors (9 holes, in r²SCAN). Between our thin slabs of one compound, the distance of the substrate's own lines from each other varies by up to about 0.4 eV (0.7 in SrTiO₃). No shift of a surface species from a free molecule was checked against measurements, and such a one also has the error of the face's vacuum level. The lines are for this coverage, and include the field of the species in the other cells. In three PBEsol tests outside metals, a quarter of the coverage moved a line by 0.14 to 0.37 eV, or 14 to 27% of the species' change to the vacuum level. A line also depends on its structure: bonds 0.02 Å shorter moved one molecule's Hf 4f by 0.22 eV.", "substrate": {"about": "Its own lines are of a hole on one atom near the clean slab's middle, which is only 6 Å under its outermost atoms, moved by their initial-state shifts to the mean of that element's atoms there.", "binding_energy_eV": {"Zn 2p3/2": {"r²SCAN": 1026.57, "HSE06": 1026.63, "PBEsol": 1026.46}, "S 2p3/2": {"r²SCAN": 166.37, "HSE06": 166.36, "PBEsol": 166.47}}, "electronic_permittivity_in_the_slab's_middle_in_r²SCAN": 5.4, "change_of_the_vacuum_level_from_the_clean_face's_in_r²SCAN_eV": -0.26}, "lines": [{"line": "N 1s", "atom": "N1", "which_is": "N in C6H7N, bonded to 2 H and C, and to Zn of the surface", "atoms_like_it_with_itself": 1, "bond_lengths_ang": {"H": [1.02, 1.03], "C": [1.44], "surface Zn": [2.08]}, "hydrogen_bonds": ["donated to S, 2.50 Å from the H"], "height_over_the_clean_face's_outermost_heavy_atom_ang": -0.4, "binding_energy_eV": {"r²SCAN": 404.74, "HSE06": 404.8, "PBEsol": 404.69}, "shifts": [{"from": "free aniline's N bonded to 2 H and C", "eV": {"r²SCAN": -0.54, "HSE06": -0.47, "PBEsol": -0.62}, "initial-state_part_in_r²SCAN_eV": 1.33, "final-state_part_in_r²SCAN_eV": -1.87}], "in_r²SCAN": {"bader_charge_without_and_with_the_hole_e": [-1.29, -1.31], "species'_gain_of_bader_electrons_with_the_hole": 0.24, "correction_for_the_hole's_images_already_included_eV": 2.8}}, {"line": "C 1s", "atom": "C2", "which_is": "C in C6H7N, bonded to 2 C and N", "atoms_like_it_with_itself": 1, "bond_lengths_ang": {"C": [1.39, 1.39], "N": [1.44]}, "height_over_the_clean_face's_outermost_heavy_atom_ang": 0.9, "binding_energy_eV": {"r²SCAN": 290.61, "HSE06": 290.68, "PBEsol": 290.6}, "shifts": [{"from": "free aniline's C bonded to N and 2 C", "eV": {"r²SCAN": -0.73, "HSE06": -0.73, "PBEsol": -0.8}, "initial-state_part_in_r²SCAN_eV": 0.65, "final-state_part_in_r²SCAN_eV": -1.38}], "in_r²SCAN": {"bader_charge_without_and_with_the_hole_e": [0.45, -0.89], "species'_gain_of_bader_electrons_with_the_hole": 0.15, "correction_for_the_hole's_images_already_included_eV": 3.01}}, {"line": "C 1s", "atom": "C3", "which_is": "C in C6H7N, bonded to H and 2 C", "atoms_like_it_with_itself": 5, "bond_lengths_ang": {"H": [1.08], "C": [1.39, 1.39]}, "height_over_the_clean_face's_outermost_heavy_atom_ang": 1.7, "binding_energy_eV": {"r²SCAN": 289.4, "HSE06": 289.47, "PBEsol": 289.42}, "shifts": [{"from": "free aniline's C bonded to H and 2 C (the mean of 2 such atoms, at 289.86 eV in r²SCAN)", "eV": {"r²SCAN": -0.46, "HSE06": -0.44, "PBEsol": -0.54}, "initial-state_part_in_r²SCAN_eV": 0.71, "final-state_part_in_r²SCAN_eV": -1.17}], "in_r²SCAN": {"bader_charge_without_and_with_the_hole_e": [-0.14, -1.26], "species'_gain_of_bader_electrons_with_the_hole": 0.13, "range_of_the_like_atoms'_initial-state_shifts_from_this_one_eV": [-0.11, 0.04], "correction_for_the_hole's_images_already_included_eV": 3.04}}, {"line": "Zn 2p3/2", "atom": "Zn4", "which_is": "surface Zn bonded to 3 S, and to N of the species", "atoms_like_it_with_itself": 1, "bond_lengths_ang": {"S": [2.26, 2.3, 2.41], "species N": [2.08]}, "height_over_the_clean_face's_outermost_heavy_atom_ang": -2.0, "binding_energy_eV": {"r²SCAN": 1026.76, "HSE06": 1026.83, "PBEsol": 1026.64}, "shifts": [{"from": "the substrate's own line", "eV": {"r²SCAN": 0.18, "HSE06": 0.2, "PBEsol": 0.18}, "initial-state_part_in_r²SCAN_eV": -0.03, "final-state_part_in_r²SCAN_eV": 0.21}], "in_r²SCAN": {"bader_charge_without_and_with_the_hole_e": [0.99, 1.49], "correction_for_the_hole's_images_already_included_eV": 2.59}}, {"line": "S 2p3/2", "atom": "S5", "which_is": "surface S bonded to 2 H", "atoms_like_it_with_itself": 1, "bond_lengths_ang": {"H": [1.34, 1.35]}, "hydrogen_bonds": ["donated to S, 2.61 Å from the H"], "height_over_the_clean_face's_outermost_heavy_atom_ang": 1.6, "binding_energy_eV": {"r²SCAN": 168.24, "HSE06": 168.27, "PBEsol": 168.15}, "shifts": [{"from": "the substrate's own line", "eV": {"r²SCAN": 1.87, "HSE06": 1.9, "PBEsol": 1.68}, "initial-state_part_in_r²SCAN_eV": 0.2, "final-state_part_in_r²SCAN_eV": 1.67}], "in_r²SCAN": {"bader_charge_without_and_with_the_hole_e": [-0.01, -0.06], "correction_for_the_hole's_images_already_included_eV": 2.97}}], "agreement_of_the_functionals": {"shifts_whose_sign_they_agree_on": 5, "shifts_whose_sign_they_disagree_on": 0, "their_mean_span": "0.11 eV, or 15% of the shifts' mean size"}, "clean_face's_top_atoms'_binding_energies_in_r²SCAN_eV": ["S bonded to 2 H and Zn, 0.1 Å deep: 168.48", "Zn bonded to 4 S, 2.0 Å deep: 1026.65", "S bonded to H and Zn, 0.0 Å deep: 166.49", "S bonded to H and 3 Zn, 2.2 Å deep: 167.68", "S bonded to 3 Zn, 1.9 Å deep: 166.10", "S bonded to 4 Zn, 3.8 Å deep: 166.49", "Zn bonded to 4 S, 3.9 Å deep: 1026.50"], "structure": {"about": "In Å, with z along the outward normal. The atoms with lines are numbered, and the rest of the species and the slab's nearest atoms follow.", "cell_ang": [[11.391, 0.0, 0.0], [0.0, 10.739, 0.0], [0.0, 0.0, 24.0]], "atoms": ["N1 0.00 0.00 0.00", "C2 -0.26 -0.67 1.24", "C3 -1.33 -0.28 2.04", "Zn4 -0.49 -1.12 -1.68", "S5 0.97 2.77 1.97", "C -1.62 -0.99 3.20", "C -0.84 -2.08 3.57", "C 0.25 -2.44 2.79", "C 0.54 -1.75 1.62", "H 1.00 0.20 -0.08", "H -0.47 0.91 -0.02", "H -1.91 0.59 1.76", "H -2.46 -0.68 3.81", "H -1.07 -2.63 4.48", "H 0.87 -3.28 3.08", "H 1.40 -2.03 1.02", "H 1.05 2.31 3.23", "H 1.95 1.95 1.53", "S -2.26 -2.53 -1.50", "H 1.68 -3.27 -0.85", "S -0.41 0.26 -3.52", "S 1.56 -2.37 -1.86", "S 3.48 0.29 0.23", "H 3.78 -0.68 1.11", "H -3.81 -9.52 -0.22", "S -4.29 -10.67 0.32", "S 1.45 -7.93 -1.52", "S -2.36 -7.95 -1.49", "H 0.76 -4.96 0.40", "Zn 3.59 -1.05 -1.63", "H -0.99 -4.13 -0.20", "H 3.86 -4.08 -0.25", "S -0.56 -5.30 0.37", "Zn -0.44 -6.66 -1.66"]}, "run_times": ["the ground state of a slab in VASP, in PBEsol and then r²SCAN, with its answer to a field (92 atoms): 1,282 s on 16 vCPUs (AMD EPYC).", "the ground state of a slab in VASP, in PBEsol and then r²SCAN and then HSE06 (92 atoms): 1,594 s on 16 vCPUs (AMD EPYC).", "a core hole of a slab in VASP, in PBEsol and then r²SCAN, 5 runs (92 atoms): 324 to 583 s each on 16 vCPUs (AMD EPYC, Intel Xeon).", "a core hole of a slab in VASP, in PBEsol and then r²SCAN and then HSE06, 5 runs (92 atoms): 650 to 1,071 s each on 16 vCPUs (AMD EPYC, Intel Xeon)."]}